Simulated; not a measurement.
{"material": "Cmmm BiTi₈O₇(010) on Pm-3m FeRh(100)", "family": "joints between two conductors", "design": {"substrate": "FeRh", "film": "BiTi8O7", "fit": 1}, "method": "One abrupt interface between two stoichiometric slabs in vacuum, at 0 K, with the film strained to the substrate. Indices are on the axes of each space group's standard setting. Each crystal was relaxed beforehand in r²SCAN+rVV10 in VASP. The learned potential PET-MAD ranked its faces and endings, and with D3 chose the arrangement, and but for magnetic metals and some other magnets set the film's thinning and inner displacements and each slab's far face, which DFT holds as they are. r²SCAN+rVV10 in our DFT code (PAW, 480 eV, dipole correction) relaxed up to 6 Å on each side of the interface, and the same atoms of each slab alone, for up to three pairs of endings. The values are those of the pair with the highest work of separation less the cost of its two cuts, which is the potential's less what the bare slabs gain in DFT.", "check_against_measurements": {"summary": "The works were compared with published values for 30 pairs. The 6 pairs of solid elements, whose values rest on estimated surface energies, were 0.27 J/m² off (root mean square), but the 24 of a metal on a carbide, nitride or boride, mostly measured as liquid drops and then raised by 28% (the median by which the solid metals' calculated surface energies exceed their liquids' measured surface tensions), were 1.3 J/m² too high on average, and their differences hardly beat predicting none (1.15 against 1.26 J/m²). The work functions of 41 faces, nearly all of elements, were 0.31 eV off, and 0.11 eV too low on average. Works between other compounds, and the distance, are unchecked. About a fifth of the library was added after this comparison: most of its magnets, ordered alloys and semimetals, every crystal of over 24 atoms, and those with Pr, Nd or a noble gas.", "properties": {"work of separation": {"bar": "missed, with an error in a change of 1.18 J/m², against a bar of 0.45 and 1.44 for predicting no change", "least_change_taken_as_resolved": "1.45 J/m²"}, "contact potential": {"bar": "missed, with an error in a change of 0.41 eV, against a bar of 0.30 and 0.82 for predicting no change", "least_change_taken_as_resolved": "0.45 eV"}}}, "warnings": ["r²SCAN often makes a magnetic metal's moments too large, as it may FeRh's.", "Nothing tests how far the two crystals would react in time, or whether this interface could be grown. Other faces, endings or oxygen contents can give very different values."], "substrate": {"formula": "FeRh", "space_group": "Pm-3m", "lattice_lengths_A": [2.984, 2.984, 2.984], "face": "(100)", "cells_in_the_ending": 1, "outer_planes_before_relaxing": "Rh, Fe at 1.5 Å, Rh at 3.0 Å", "on_the_relaxed_bare_face": "each element's outermost atom lies at a depth of 0.0 Å for Rh and 1.3 Å for Fe", "bare_work_function_eV": 4.34}, "film": {"formula": "BiTi8O7", "space_group": "Cmmm", "lattice_lengths_A": [7.797, 16.784, 3.012], "face": "(010)", "cells_in_the_ending": 1, "outer_planes_before_relaxing": "BiTi₂O, O₂ at 2.0 Å, Ti₂O at 2.9 Å", "on_the_relaxed_bare_face": "each element's outermost atom lies at a depth of 0.0 Å for Bi, 0.1 Å for O and 0.5 Å for Ti", "note": "The lattice lengths are the unstrained crystal's, and the bare levels the strained film's.", "bare_work_function_eV": 3.09}, "fit": "2 cells of BiTi₈O₇(010) on 5 of FeRh(100), with [001] along [010], in 44.5 Å² and 104 atoms; the film is strained by −0.9% and −4.3% in the plane and +2.3% along its normal", "values": {"work_of_separation_J_per_m2": 3.07, "shortest_distance_across_A": 2.24, "contact_potential_eV": -1.24}, "standard_errors": {}, "definitions": {"work_of_separation_J_per_m2": "The energy to part the interface into two relaxed slabs, with the film still strained.", "shortest_distance_across_A": "The shortest distance between an atom of the substrate and one of the film.", "contact_potential_eV": "The film's work function less the substrate's, on the bare faces that join."}, "search": ["the learned potential PET-MAD, with D3's dispersion, relaxed 32 placings of 4 pairs of endings, and has a work of separation of 3.12 J/m² for this one", "FeRh ends, before relaxing and in one cell of its face, in Rh, Fe at 1.5 Å, Rh at 3.0 Å", "BiTi₈O₇ ends, before relaxing and in one cell of its face, in BiTi₂O, O₂ at 2.0 Å, Ti₂O at 2.9 Å", "the potential has no spin, and was given V in place of Fe", "in the search, magnetic FeRh kept its bulk's structure throughout"], "other_endings": ["in the same DFT with FeRh ending in Fe, Rh at 1.5 Å, Fe at 3.0 Å, which ranks 0.47 J/m² behind: contact potential −0.56 eV and work of separation 2.79 J/m², with a bare work function of 3.65 eV for FeRh and O–Fe nearest across (its joined cell's furthest atom, of Fe, moved 0.36 Å)", "in the same DFT with FeRh ending in Fe, Rh at 1.5 Å, Fe at 3.0 Å and BiTi₈O₇ ending in O₂, Ti₂O at 0.9 Å, Ti at 1.4 Å, Ti at 3.0 Å, which ranks 1.26 J/m² behind: contact potential +0.64 eV and work of separation 2.05 J/m², with a bare work function of 3.65 eV for FeRh, a bare work function of 4.29 eV for BiTi₈O₇ and O–Fe nearest across (its joined cell's furthest atom, of Fe, moved 0.23 Å)"], "bonding": "shortest distance across 2.24 Å (O–Rh, the film's atom first); contacts within 1.17 times their covalent radii and 0.7 Å of both atoms' shortest: O–Rh 4.5 per nm² at 2.24–2.26 Å, Bi–Rh 6.7 per nm² at 2.60–2.77 Å, Ti–Rh 18.0 per nm² at 2.68–2.78 Å", "magnetism": ["bulk FeRh is ferromagnetic, with 3.4 µB on Fe and 1.1 µB on Rh and 4.4 µB for each formula unit, which came lowest from 4 collinear starts in VASP's r²SCAN before it was relaxed, by 55 meV for each magnetic atom; longer and non-collinear orders weren't tried, and the real crystal's may differ", "in our DFT code's spheres, which differ from VASP's, its magnetic atoms nearest the interface have 3.4 to 3.5 µB on Fe, against 3.4 µB on Fe at the bare face; inside the slab they have 3.4 µB on Fe", "with spins started as in the bulk, the joined cell has 88.7 µB, and its parts 89.5"], "moments_of_the_structures_atoms_bohr_magnetons": [3.4, 1.03, 3.44, 1.1, 3.44, 1.09, 3.45, 0.84, 3.4, 1.04, 3.44, 1.1, 3.44, 1.1, 3.46, 0.81, 3.39, 1.04, 3.43, 1.1, 3.43, 1.1, 3.42, 0.74, 3.4, 1.04, 3.44, 1.1, 3.43, 1.1, 3.42, 0.74, 3.39, 1.04, 3.43, 1.1, 3.43, 1.1, 3.42, 0.81, 0.0, 0.0, -0.0, -0.0, 0.0, -0.0, 0.0, 0.0, 0.01, 0.01, 0.01, 0.01, 0.0, 0.29, 0.29, -0.01, 0.01, 0.01, -0.0, -0.01, -0.0, -0.02, 0.02, 0.0, 0.02, 0.02, -0.0, -0.0, -0.0, -0.18, 0.02, 0.04, 0.0, 0.0, -0.0, -0.0, 0.0, -0.0, 0.0, 0.0, 0.01, 0.01, 0.01, 0.01, 0.0, 0.29, 0.29, -0.01, 0.01, 0.01, -0.01, 0.0, -0.0, -0.02, 0.02, 0.0, 0.01, 0.02, -0.0, -0.0, 0.01, 0.02, -0.17, 0.04], "structure": {"cell_A": [[2.984, 0.0, 0.0], [0.0, 14.922, 0.0], [0.0, 0.0, 40.96]], "symbols": "Fe Rh Fe Rh Fe Rh Fe Rh Fe Rh Fe Rh Fe Rh Fe Rh Fe Rh Fe Rh Fe Rh Fe Rh Fe Rh Fe Rh Fe Rh Fe Rh Fe Rh Fe Rh Fe Rh Fe Rh O O Ti Ti O Ti Ti O Ti Ti O O Bi Ti Ti O O O Ti Ti O Ti Ti O Ti Ti O O Bi Ti Ti O O O Ti Ti O Ti Ti O Ti Ti O O Bi Ti Ti O O O Ti Ti O Ti Ti O Ti Ti O O Bi Ti Ti O", "substrate_atoms": 40, "positions_from_the_learned_potential_A": [[0.0, 0.0, 6.63], [1.49, 1.49, 8.13], [0.0, 0.0, 9.62], [1.49, 1.49, 11.11], [0.0, 0.0, 12.6], [1.49, 1.49, 14.1], [0.0, 0.0, 15.59], [1.49, 1.49, 17.08], [0.0, 2.98, 6.63], [1.49, 4.48, 8.13], [0.0, 2.98, 9.62], [1.49, 4.48, 11.11], [0.0, 2.98, 12.6], [1.49, 4.48, 14.1], [0.0, 2.98, 15.59], [1.49, 4.48, 17.08], [0.0, 5.97, 6.63], [1.49, 7.46, 8.13], [0.0, 5.97, 9.62], [1.49, 7.46, 11.11], [0.0, 5.97, 12.6], [1.49, 7.46, 14.1], [0.0, 5.97, 15.59], [1.49, 7.46, 17.08], [0.0, 8.95, 6.63], [1.49, 10.45, 8.13], [0.0, 8.95, 9.62], [1.49, 10.45, 11.11], [0.0, 8.95, 12.6], [1.49, 10.45, 14.1], [0.0, 8.95, 15.59], [1.49, 10.45, 17.08], [0.0, 11.94, 6.63], [1.49, 13.43, 8.13], [0.0, 11.94, 9.62], [1.49, 13.43, 11.11], [0.0, 11.94, 12.6], [1.49, 13.43, 14.1], [0.0, 11.94, 15.59], [1.49, 13.43, 17.08], [2.89, 11.35, 34.33], [2.89, 14.14, 34.32], [1.4, 10.44, 33.5], [1.39, 0.12, 33.49], [2.89, 9.01, 33.36], [2.89, 12.74, 33.0], [2.89, 1.56, 31.38], [2.89, 12.75, 30.99], [1.4, 11.35, 30.84], [1.4, 14.14, 30.85], [2.89, 10.35, 29.91], [2.89, 0.23, 29.92], [1.39, 12.74, 27.91], [2.89, 0.26, 27.91], [2.88, 10.31, 27.9], [1.39, 9.01, 27.91], [2.89, 0.23, 25.89], [2.88, 10.33, 25.89], [1.39, 14.15, 24.98], [1.39, 11.34, 24.98], [2.89, 12.74, 24.84], [2.89, 9.01, 24.39], [2.89, 12.72, 22.83], [2.89, 9.02, 22.42], [1.4, 0.13, 22.29], [1.4, 10.42, 22.25], [2.89, 14.05, 21.38], [2.89, 11.4, 21.32], [1.39, 1.55, 19.68], [2.89, 11.5, 19.25], [2.89, 14.1, 19.31], [1.39, 12.77, 19.49], [2.89, 3.89, 34.33], [2.89, 6.68, 34.32], [1.4, 2.98, 33.5], [1.39, 7.58, 33.49], [2.89, 1.55, 33.36], [2.89, 5.28, 33.0], [2.89, 9.02, 31.38], [2.89, 5.29, 30.99], [1.4, 3.89, 30.84], [1.4, 6.68, 30.85], [2.89, 2.88, 29.91], [2.89, 7.69, 29.92], [1.39, 5.28, 27.91], [2.89, 7.72, 27.91], [2.88, 2.85, 27.9], [1.39, 1.55, 27.91], [2.89, 7.69, 25.89], [2.88, 2.87, 25.89], [1.39, 6.69, 24.98], [1.39, 3.88, 24.98], [2.89, 5.28, 24.84], [2.89, 1.55, 24.39], [2.89, 5.32, 22.83], [2.89, 1.55, 22.46], [1.39, 7.61, 22.25], [1.39, 2.97, 22.3], [2.88, 6.63, 21.34], [2.88, 3.97, 21.4], [1.4, 9.0, 19.42], [2.89, 3.93, 19.33], [2.88, 6.5, 19.26], [1.39, 5.25, 19.54]], "relaxed_positions_A": [[0.0, 0.0, 6.63], [1.49, 1.49, 8.13], [0.0, 0.0, 9.62], [1.49, 1.49, 11.11], [-0.0, 0.01, 12.62], [1.49, 1.49, 14.1], [-0.0, -0.04, 15.67], [1.49, 1.48, 16.97], [0.0, 2.98, 6.63], [1.49, 4.48, 8.13], [0.0, 2.98, 9.62], [1.49, 4.48, 11.11], [-0.0, 2.98, 12.63], [1.49, 4.48, 14.12], [-0.0, 3.02, 15.67], [1.49, 4.59, 17.08], [0.0, 5.97, 6.63], [1.49, 7.46, 8.13], [0.0, 5.97, 9.62], [1.49, 7.46, 11.11], [-0.0, 5.95, 12.6], [1.49, 7.47, 14.05], [-0.01, 6.02, 15.58], [1.49, 7.47, 16.99], [0.0, 8.95, 6.63], [1.49, 10.45, 8.13], [0.0, 8.95, 9.62], [1.49, 10.45, 11.11], [-0.0, 8.95, 12.58], [1.49, 10.44, 14.05], [-0.01, 8.96, 15.56], [1.48, 10.46, 16.98], [0.0, 11.94, 6.63], [1.49, 13.43, 8.13], [0.0, 11.94, 9.62], [1.49, 13.43, 11.11], [-0.0, 11.95, 12.6], [1.49, 13.43, 14.12], [-0.01, 11.9, 15.57], [1.48, 13.32, 17.09], [2.95, 11.33, 34.17], [2.94, 14.12, 34.17], [1.46, 10.43, 33.34], [1.45, 0.11, 33.34], [2.95, 9.0, 33.2], [2.95, 12.73, 32.85], [2.94, 1.54, 31.22], [2.95, 12.73, 30.84], [1.46, 11.34, 30.69], [1.45, 14.12, 30.69], [2.95, 10.33, 29.76], [2.95, 0.21, 29.76], [1.45, 12.73, 27.75], [2.95, 0.24, 27.76], [2.94, 10.3, 27.75], [1.45, 9.0, 27.75], [2.94, 0.22, 25.74], [2.94, 10.32, 25.73], [1.45, 14.14, 24.83], [1.45, 11.32, 24.82], [2.94, 12.73, 24.68], [2.94, 8.99, 24.24], [2.94, 12.71, 22.69], [2.95, 9.0, 22.23], [1.45, 0.13, 22.16], [1.45, 10.4, 22.09], [2.95, 14.04, 21.24], [2.95, 11.41, 21.19], [1.45, 1.54, 19.57], [2.95, 11.46, 19.09], [2.95, 14.15, 19.19], [1.46, 12.81, 19.27], [2.95, 3.87, 34.17], [2.94, 6.66, 34.17], [1.46, 2.97, 33.34], [1.45, 7.57, 33.34], [2.95, 1.54, 33.2], [2.95, 5.27, 32.85], [2.94, 9.0, 31.22], [2.95, 5.27, 30.84], [1.46, 3.88, 30.69], [1.45, 6.66, 30.69], [2.95, 2.87, 29.76], [2.95, 7.67, 29.76], [1.45, 5.27, 27.75], [2.95, 7.7, 27.76], [2.94, 2.83, 27.75], [1.45, 1.54, 27.75], [2.94, 7.68, 25.74], [2.94, 2.86, 25.73], [1.45, 6.67, 24.83], [1.45, 3.86, 24.82], [2.94, 5.27, 24.68], [2.94, 1.53, 24.24], [2.94, 5.28, 22.7], [2.95, 1.54, 22.28], [1.45, 7.6, 22.1], [1.45, 2.94, 22.17], [2.95, 6.58, 21.2], [2.94, 3.96, 21.26], [1.46, 8.99, 19.31], [2.95, 3.84, 19.2], [2.95, 6.52, 19.1], [1.46, 5.18, 19.27]], "largest_force_eV_per_A": 0.072}, "notes_on_the_results": {"warnings": ["Real FeRh is ferromagnetic only above about 370 K, and an antiferromagnet below that (Barton et al., Sci. Rep. 7, 44397)."]}, "run_times": ["structure search with the learned potential PET-MAD and D3 (104 atoms): 114 s on 16 vCPUs (Intel Xeon).", "r²SCAN+rVV10 relaxation of a slab in our DFT code, 7 runs (40 to 104 atoms): 91 to 3,783 s each on 16 vCPUs (AMD EPYC).", "r²SCAN+rVV10 single point of a slab in our DFT code, 3 runs (104 atoms): 455 to 552 s each on 60 vCPUs (AMD EPYC, Intel Xeon).", "r²SCAN+rVV10 single point of a slab in our DFT code, 4 runs (40 to 64 atoms): 34 to 138 s each on 16 vCPUs (AMD EPYC)."]}